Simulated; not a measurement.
{"material": "amorphous Si₀.₆Y₀.₄O₁.₈ on monolayer MoSe₂", "family": "amorphous insulators on monolayer channels", "design": {"channel": "MoSe2", "host": "Si", "guest": "Y", "share": 0.4, "nitrogen": 0}, "what": "one periodic stack of amorphous Si₀.₆Y₀.₄O₁.₈ and monolayer MoSe₂, with two interfaces", "formula": "Mo12Y18H8O85Se24Si27", "method": "A stack is periodic, with one perfect trigonal prismatic sheet of 12 formula units between the two faces of a film of the insulator. The film was melted and quenched alone by the learned potential PET-MAD, with every mass set to 25 u, and four hydrogens on each face, which extra anions balance (two H₂O in an oxide). Restraints kept it within 21 Å, the anions apart, and each hydrogen on an anion near its face. That potential, with D3's dispersion, laid the sheet on the film and set the stack's height. Then r²SCAN+rVV10 relaxed its atoms for up to about eight steps at Γ, and r²SCAN at one other k-point lined up the sheet and the film's middle by the potentials at their atoms. The insulator's edges are medians over 6 cells of the glass alone, which PET-MAD quenched and r²SCAN relaxed. They are from PBE0 with 1/ε∞ of exact exchange, in one snapshot of PET-MAD's zero-point and 300 K vibrations. The sheet is cut from the 2H crystal, as r²SCAN+rVV10 relaxes that. Its edges are the free sheet's in HSE06, each moved as spin–orbit coupling moves r²SCAN's. The code is our DFT code, but for the crystal, the spin–orbit shifts and the glass's ε∞, which are VASP's.", "check_against_measurements": {"summary": "This method failed its check, against 20 barriers for holes by photoemission on MoS₂ and WS₂ of one or more layers. A change of insulator was 1.31 eV off (root mean square), where 0.5 was allowed and predicting no change gives 1.28. The values were 1.0 eV off, and the worst, one each of TiO₂ and ZnO, 2.5 eV. Three changes of channel on silica were 0.95 eV off, against 0.57. Six conduction edges by internal photoemission were from 0.4 eV too low to 1.4 eV too high. These figures are from before hydrogen was tethered to the anions in the melt. The channel's gap, which the barrier for electrons subtracts, is unchecked, as are the density, the permittivity and the bonds.", "properties": {}}, "caveats": ["The barriers rest on the dipoles of the film's faces, which the potential and the assumed amount of hydrogen set, and the standard errors leave that out. The potential feels no long-range field, and nothing keeps a film unpolarised. So a stack's barriers are for the film's middle, between faces whose own can differ by 2 eV. An insulator that is grown on a sheet may meet it quite differently, and its screening of the sheet's gap isn't included.", "A stack has a gap if r²SCAN gives it over 0.3 eV at its one k-point. The others are averaged in, and the mean is unsound if they are the majority.", "By our own rule, a cell is partly crystallised if its cations' strongest Bragg peak is over half a perfect crystal's. Glassy ones have 0.15 to 0.4 of it, and some lie between.", "The hybrid's gaps of these glasses can miss those of real films by about 2 eV either way. Silica's is 9.9 eV against a measured 8.9 (Afanas'ev and Stesmans, 2000).", "The quick quench leaves defects in some films, such as molecules of water, or silicon with under four anions."], "this_stack": {"electron_barrier_ev": 2.803, "hole_barrier_ev": 3.006, "r2scan_gap_at_one_k_point_ev": 1.994}, "mean_of_all_stacks": {"electron_barrier_ev": 2.46, "hole_barrier_ev": 3.351, "percent_with_a_gap": 100.0}, "partly_crystallised": false, "strongest_bragg_peak_of_the_cations": 0.17, "closest_pair_across_without_hydrogen": {"atoms": "Se–O", "angstrom": 2.97}, "hydrogens_on_no_anion": 0, "quench_ps": 14.7, "structure_from_learned_potential": {"lattice_angstrom": [[11.46, 0.0, 0.0], [-5.73, 9.924, 0.0], [0.0, 0.0, 26.544]], "sites_fractional": [["Mo", 0.1743, 0.6695, 0.0491], ["Se", 0.8414, 0.3379, 0.9874], ["Se", 0.84, 0.3364, 0.1113], ["Mo", 0.3399, 0.0031, 0.0487], ["Se", 0.0076, 0.67, 0.9865], ["Se", 0.0073, 0.6692, 0.1101], ["Mo", 0.1736, 0.1702, 0.0485], ["Se", 0.84, 0.8364, 0.9863], ["Se", 0.8404, 0.8367, 0.111], ["Mo", 0.3411, 0.5031, 0.0492], ["Se", 0.0061, 0.1702, 0.9862], ["Se", 0.0068, 0.1693, 0.1112], ["Mo", 0.5065, 0.8357, 0.0491], ["Se", 0.1745, 0.5032, 0.9872], ["Se", 0.1741, 0.5027, 0.1115], ["Mo", 0.5077, 0.3374, 0.0488], ["Se", 0.1735, 0.0032, 0.9861], ["Se", 0.173, 0.0034, 0.1108], ["Mo", 0.6737, 0.6697, 0.0489], ["Se", 0.3409, 0.3368, 0.9866], ["Se", 0.3401, 0.3357, 0.111], ["Mo", 0.84, 0.0028, 0.0488], ["Se", 0.5069, 0.67, 0.9865], ["Se", 0.5076, 0.6701, 0.1115], ["Mo", 0.6739, 0.1696, 0.0489], ["Se", 0.3398, 0.8359, 0.9869], ["Se", 0.3404, 0.8374, 0.1113], ["Mo", 0.8396, 0.5032, 0.0489], ["Se", 0.5074, 0.1698, 0.9864], ["Se", 0.5071, 0.17, 0.111], ["Mo", 0.0066, 0.8366, 0.0486], ["Se", 0.674, 0.5038, 0.9863], ["Se", 0.6737, 0.5036, 0.1114], ["Mo", 0.0073, 0.3366, 0.0492], ["Se", 0.6724, 0.0015, 0.9869], ["Se", 0.6738, 0.003, 0.1113], ["O", 0.5758, 0.3394, 0.3544], ["Si", 0.6767, 0.5478, 0.5179], ["Y", 0.1027, 0.9791, 0.6019], ["O", 0.2681, 0.0712, 0.6669], ["O", 0.9978, 0.0971, 0.3335], ["Si", 0.1719, 0.1563, 0.8035], ["Y", 0.2825, 0.445, 0.4351], ["O", 0.7618, 0.7553, 0.6501], ["O", 0.4158, 0.2027, 0.4304], ["Si", 0.49, 0.953, 0.4085], ["Y", 0.0366, 0.6065, 0.6442], ["Y", 0.1853, 0.9136, 0.7297], ["O", 0.8353, 0.9646, 0.7128], ["O", 0.7913, 0.169, 0.5618], ["Y", 0.3533, 0.078, 0.4986], ["O", 0.2089, 0.7755, 0.3055], ["O", 0.7536, 0.1718, 0.8841], ["Si", 0.0832, 0.5957, 0.4253], ["Y", 0.9594, 0.2242, 0.8573], ["Si", 0.8028, 0.231, 0.6177], ["Si", 0.9212, 0.0932, 0.6781], ["O", 0.8152, 0.0272, 0.825], ["O", 0.3938, 0.3231, 0.7066], ["O", 0.4722, 0.9153, 0.8846], ["O", 0.4633, 0.6254, 0.4128], ["O", 0.8709, 0.728, 0.8294], ["Si", 0.184, 0.2491, 0.5211], ["O", 0.5163, 0.1384, 0.5496], ["O", 0.1307, 0.4479, 0.8624], ["O", 0.0145, 0.083, 0.6372], ["O", 0.3147, 0.7443, 0.5613], ["O", 0.1034, 0.5179, 0.293], ["O", 0.698, 0.2836, 0.6165], ["O", 0.8103, 0.6212, 0.4867], ["O", 0.5, 0.9341, 0.6189], ["Si", 0.8604, 0.7069, 0.6757], ["O", 0.7897, 0.107, 0.6524], ["O", 0.2369, 0.6944, 0.2221], ["O", 0.8218, 0.3268, 0.716], ["O", 0.2454, 0.7816, 0.6577], ["O", 0.6843, 0.2873, 0.4344], ["O", 0.6007, 0.7494, 0.7427], ["O", 0.5912, 0.9994, 0.7366], ["Si", 0.3577, 0.3454, 0.7637], ["Y", 0.6206, 0.008, 0.829], ["O", 0.9205, 0.495, 0.4227], ["O", 0.381, 0.6719, 0.3009], ["Y", 0.8171, 0.0075, 0.4044], ["O", 0.7812, 0.0519, 0.4836], ["O", 0.5933, 0.7335, 0.8333], ["O", 0.5937, 0.9046, 0.3927], ["Y", 0.9782, 0.6768, 0.2825], ["O", 0.5555, 0.5231, 0.2977], ["Si", 0.842, 0.3316, 0.4313], ["Y", 0.5636, 0.7162, 0.3417], ["O", 0.1599, 0.6635, 0.4775], ["O", 0.9591, 0.8321, 0.324], ["Si", 0.5711, 0.6887, 0.4587], ["Si", 0.9162, 0.9435, 0.3066], ["O", 0.195, 0.2331, 0.4607], ["Y", 0.6249, 0.8772, 0.677], ["O", 0.3405, 0.2216, 0.8008], ["O", 0.9619, 0.7574, 0.2144], ["O", 0.0846, 0.7192, 0.391], ["Si", 0.2435, 0.6581, 0.2819], ["O", 0.0528, 0.6909, 0.7742], ["Si", 0.4082, 0.2129, 0.6725], ["O", 0.2239, 0.3319, 0.3672], ["O", 0.0926, 0.0138, 0.7726], ["O", 0.0228, 0.8128, 0.6651], ["Si", 0.7647, 0.7877, 0.589], ["O", 0.6406, 0.2084, 0.7863], ["Si", 0.9679, 0.352, 0.6974], ["Si", 0.8865, 0.1848, 0.5135], ["O", 0.877, 0.2478, 0.3896], ["O", 0.5223, 0.1852, 0.6972], ["Y", 0.1389, 0.5513, 0.7903], ["O", 0.7, 0.6113, 0.3714], ["Si", 0.4911, 0.6534, 0.7834], ["O", 0.9222, 0.3523, 0.803], ["O", 0.2319, 0.9807, 0.364], ["O", 0.3788, 0.0018, 0.7662], ["Si", 0.2239, 0.8406, 0.3621], ["O", 0.1021, 0.1518, 0.8556], ["O", 0.051, 0.6324, 0.5667], ["Y", 0.441, 0.603, 0.5645], ["Si", 0.5264, 0.0955, 0.743], ["O", 0.8448, 0.7079, 0.7368], ["O", 0.6299, 0.3999, 0.5407], ["O", 0.9492, 0.3592, 0.6346], ["O", 0.796, 0.4837, 0.7856], ["O", 0.026, 0.2008, 0.5331], ["O", 0.1972, 0.2993, 0.7718], ["Si", 0.3633, 0.7901, 0.6225], ["Si", 0.6625, 0.4917, 0.3317], ["O", 0.1999, 0.8849, 0.5314], ["O", 0.4608, 0.4977, 0.7814], ["O", 0.996, 0.2324, 0.7103], ["O", 0.2764, 0.4137, 0.5297], ["O", 0.5492, 0.5451, 0.4852], ["O", 0.4744, 0.9779, 0.4681], ["O", 0.673, 0.8582, 0.5871], ["Y", 0.0575, 0.3404, 0.339], ["Si", 0.5796, 0.2775, 0.5814], ["Y", 0.168, 0.1183, 0.3885], ["Y", 0.8797, 0.7443, 0.4182], ["O", 0.4699, 0.2851, 0.6182], ["Si", 0.7914, 0.342, 0.775], ["Si", 0.5482, 0.2314, 0.3988], ["O", 0.3431, 0.8318, 0.3901], ["O", 0.6608, 0.6324, 0.5666], ["O", 0.7643, 0.8882, 0.3287], ["O", 0.1453, 0.5075, 0.4027], ["Si", 0.1749, 0.7326, 0.5333], ["O", 0.2318, 0.1526, 0.5475], ["O", 0.8362, 0.5659, 0.6565], ["O", 0.5276, 0.0899, 0.3766], ["O", 0.5142, 0.7471, 0.5023], ["O", 0.9283, 0.9643, 0.2461], ["O", 0.7189, 0.7912, 0.4391], ["O", 0.4158, 0.6837, 0.6364], ["O", 0.3531, 0.6555, 0.7871], ["O", 0.91, 0.3183, 0.4837], ["O", 0.0874, 0.4998, 0.7098], ["Y", 0.5862, 0.9639, 0.5372], ["O", 0.9101, 0.8542, 0.566], ["O", 0.9816, 0.9637, 0.4217], ["Y", 0.8242, 0.8675, 0.7873], ["O", 0.7874, 0.5085, 0.2996], ["Si", 0.8941, 0.6482, 0.7856], ["H", 0.9368, 0.8927, 0.2288], ["H", 0.5017, 0.4645, 0.271], ["H", 0.2292, 0.6295, 0.1973], ["H", 0.0306, 0.7946, 0.189], ["H", 0.215, 0.469, 0.8778], ["H", 0.3785, 0.8848, 0.8793], ["H", 0.5738, 0.6919, 0.866], ["H", 0.7207, 0.2197, 0.9036]]}, "structure_after_r2scan": {"lattice_angstrom": [[11.46, 0.0, 0.0], [-5.73, 9.924, 0.0], [0.0, 0.0, 26.544]], "sites_fractional": [["Mo", 0.1616, 0.6849, 0.0425], ["Se", 0.8292, 0.3525, 0.9795], ["Se", 0.828, 0.351, 0.1043], ["Mo", 0.3283, 0.0184, 0.0417], ["Se", 0.9958, 0.6845, 0.9788], ["Se", 0.994, 0.6836, 0.1037], ["Mo", 0.1621, 0.1849, 0.0409], ["Se", 0.828, 0.8509, 0.9784], ["Se", 0.8285, 0.8515, 0.104], ["Mo", 0.3289, 0.5175, 0.0424], ["Se", 0.9939, 0.1854, 0.9788], ["Se", 0.995, 0.184, 0.1037], ["Mo", 0.4942, 0.8503, 0.0427], ["Se", 0.1632, 0.5199, 0.9802], ["Se", 0.162, 0.5179, 0.1051], ["Mo", 0.4956, 0.3514, 0.0413], ["Se", 0.1622, 0.0179, 0.9784], ["Se", 0.1615, 0.0188, 0.1037], ["Mo", 0.6621, 0.6845, 0.0416], ["Se", 0.3294, 0.3525, 0.9787], ["Se", 0.3284, 0.3496, 0.1041], ["Mo", 0.8272, 0.017, 0.0414], ["Se", 0.4944, 0.6846, 0.9796], ["Se", 0.4959, 0.6839, 0.105], ["Mo", 0.662, 0.1835, 0.0416], ["Se", 0.3278, 0.8509, 0.9803], ["Se", 0.328, 0.8524, 0.1051], ["Mo", 0.8281, 0.518, 0.0415], ["Se", 0.4957, 0.1841, 0.9787], ["Se", 0.4958, 0.185, 0.104], ["Mo", 0.9949, 0.8514, 0.0412], ["Se", 0.6621, 0.5183, 0.9786], ["Se", 0.6617, 0.5179, 0.1042], ["Mo", 0.9953, 0.3522, 0.042], ["Se", 0.6582, 0.0135, 0.9797], ["Se", 0.6622, 0.0177, 0.1048], ["O", 0.6159, 0.3565, 0.3525], ["Si", 0.6657, 0.5302, 0.5209], ["Y", 0.0984, 0.9741, 0.6037], ["O", 0.2625, 0.0626, 0.6703], ["O", 0.9929, 0.104, 0.3377], ["Si", 0.169, 0.1484, 0.806], ["Y", 0.3214, 0.4314, 0.4343], ["O", 0.7583, 0.7465, 0.6512], ["O", 0.4473, 0.2297, 0.4301], ["Si", 0.5054, 0.9636, 0.4076], ["Y", 0.0395, 0.6044, 0.6479], ["Y", 0.1824, 0.9034, 0.7321], ["O", 0.838, 0.955, 0.7161], ["O", 0.7928, 0.1459, 0.5677], ["Y", 0.3541, 0.0828, 0.4929], ["O", 0.1947, 0.7644, 0.3124], ["O", 0.7359, 0.1609, 0.8822], ["Si", 0.1094, 0.5854, 0.4333], ["Y", 0.9475, 0.2122, 0.8603], ["Si", 0.7982, 0.2169, 0.6209], ["Si", 0.9192, 0.0846, 0.6815], ["O", 0.8083, 0.0147, 0.8276], ["O", 0.404, 0.3118, 0.7124], ["O", 0.4638, 0.8585, 0.8804], ["O", 0.4859, 0.6313, 0.4091], ["O", 0.8772, 0.7193, 0.8305], ["Si", 0.1896, 0.2383, 0.5205], ["O", 0.5041, 0.12, 0.5507], ["O", 0.1274, 0.4311, 0.8626], ["O", 0.0089, 0.076, 0.6383], ["O", 0.3346, 0.7637, 0.5644], ["O", 0.1293, 0.5072, 0.298], ["O", 0.695, 0.2708, 0.6147], ["O", 0.8089, 0.6005, 0.4966], ["O", 0.509, 0.9353, 0.6261], ["Si", 0.8581, 0.6993, 0.6769], ["O", 0.7849, 0.0968, 0.6584], ["O", 0.1805, 0.6871, 0.2274], ["O", 0.8225, 0.3214, 0.7166], ["O", 0.2484, 0.783, 0.6615], ["O", 0.7036, 0.2925, 0.4363], ["O", 0.6046, 0.7338, 0.745], ["O", 0.5864, 0.9818, 0.7399], ["Si", 0.3622, 0.3345, 0.7685], ["Y", 0.612, 0.9889, 0.8295], ["O", 0.9469, 0.4901, 0.4296], ["O", 0.3905, 0.7034, 0.2877], ["Y", 0.8298, 0.0016, 0.4094], ["O", 0.7783, 0.0444, 0.4862], ["O", 0.5876, 0.7272, 0.8364], ["O", 0.613, 0.917, 0.395], ["Y", 0.9916, 0.7172, 0.2711], ["O", 0.572, 0.5467, 0.3115], ["Si", 0.858, 0.3279, 0.4387], ["Y", 0.5543, 0.7425, 0.3384], ["O", 0.1828, 0.6476, 0.4863], ["O", 0.9998, 0.8792, 0.3154], ["Si", 0.5811, 0.6892, 0.4589], ["Si", 0.9187, 0.9597, 0.305], ["O", 0.2117, 0.2137, 0.4614], ["Y", 0.626, 0.864, 0.6804], ["O", 0.3372, 0.2105, 0.807], ["O", 0.9665, 0.8063, 0.2065], ["O", 0.1119, 0.7155, 0.4043], ["Si", 0.2357, 0.6588, 0.2823], ["O", 0.0504, 0.6767, 0.7726], ["Si", 0.4071, 0.1993, 0.6756], ["O", 0.2399, 0.3205, 0.3677], ["O", 0.0903, 0.0051, 0.7754], ["O", 0.02, 0.8067, 0.6665], ["Si", 0.7569, 0.7743, 0.5897], ["O", 0.6383, 0.1977, 0.7857], ["Si", 0.9679, 0.3438, 0.6983], ["Si", 0.8862, 0.1718, 0.5179], ["O", 0.8959, 0.2422, 0.3996], ["O", 0.5208, 0.1654, 0.6963], ["Y", 0.1403, 0.5386, 0.7915], ["O", 0.7476, 0.6182, 0.3806], ["Si", 0.4935, 0.6422, 0.7862], ["O", 0.9182, 0.3421, 0.8043], ["O", 0.2479, 0.9719, 0.3795], ["O", 0.3766, 0.9928, 0.7678], ["Si", 0.2339, 0.8305, 0.3694], ["O", 0.093, 0.1441, 0.8565], ["O", 0.0703, 0.6454, 0.5718], ["Y", 0.4354, 0.6025, 0.5654], ["Si", 0.5243, 0.0811, 0.7439], ["O", 0.8438, 0.6993, 0.7381], ["O", 0.6066, 0.3783, 0.5414], ["O", 0.9462, 0.3466, 0.6358], ["O", 0.7916, 0.4731, 0.7865], ["O", 0.0299, 0.1864, 0.5306], ["O", 0.2013, 0.2904, 0.7725], ["Si", 0.3696, 0.7944, 0.6276], ["Si", 0.6938, 0.5157, 0.3348], ["O", 0.2048, 0.882, 0.5238], ["O", 0.4647, 0.4864, 0.7869], ["O", 0.9954, 0.2247, 0.7132], ["O", 0.2825, 0.4033, 0.5276], ["O", 0.5507, 0.5387, 0.4835], ["O", 0.4779, 0.9805, 0.4664], ["O", 0.6607, 0.8401, 0.5877], ["Y", 0.0719, 0.3373, 0.3457], ["Si", 0.5688, 0.259, 0.5827], ["Y", 0.1634, 0.1001, 0.3845], ["Y", 0.8965, 0.7376, 0.4342], ["O", 0.4653, 0.2703, 0.6212], ["Si", 0.7886, 0.3321, 0.7757], ["Si", 0.5747, 0.2478, 0.3982], ["O", 0.3717, 0.832, 0.3832], ["O", 0.6497, 0.6175, 0.5685], ["O", 0.7696, 0.8804, 0.3307], ["O", 0.1742, 0.5001, 0.4101], ["Si", 0.1908, 0.7373, 0.5354], ["O", 0.2344, 0.1444, 0.5508], ["O", 0.8366, 0.5595, 0.6572], ["O", 0.5435, 0.101, 0.3761], ["O", 0.5114, 0.7392, 0.5009], ["O", 0.9156, 0.9934, 0.2459], ["O", 0.7355, 0.7912, 0.4487], ["O", 0.4112, 0.6785, 0.6389], ["O", 0.3525, 0.6395, 0.7861], ["O", 0.9071, 0.3111, 0.4944], ["O", 0.0891, 0.4908, 0.7105], ["Y", 0.5789, 0.9549, 0.5384], ["O", 0.9036, 0.8446, 0.5672], ["O", 0.9915, 0.9565, 0.4244], ["Y", 0.8305, 0.8613, 0.7912], ["O", 0.8048, 0.547, 0.2922], ["Si", 0.8934, 0.6369, 0.7858], ["H", 0.9321, 0.9329, 0.2243], ["H", 0.5145, 0.485, 0.286], ["H", 0.1767, 0.6335, 0.1987], ["H", 0.0261, 0.8409, 0.1781], ["H", 0.2085, 0.4431, 0.8782], ["H", 0.3719, 0.8365, 0.8838], ["H", 0.5407, 0.7201, 0.8678], ["H", 0.705, 0.2196, 0.8948]]}, "definitions": "The barrier for holes is the channel's valence edge less the insulator's, and that for electrons is the insulator's conduction edge less the channel's. By our own rule, the glass's valence edge passes over one filled level for every 20 anions, which in oxides usually puts it 0.2 to 0.7 eV under the highest, and with nitrogen can put it further. Its conduction edge passes over up to as many empty levels that are spread over fewer than ten atoms.", "run_times": ["r²SCAN and HSE06 on the channel in our DFT code, 2 runs (3 to 12 atoms): 10 to 58 s each on 16 vCPUs (AMD EPYC).", "melt, quench and vibrations of the glass with PET-MAD, 6 runs (112 atoms): 1,840 to 2,457 s each on 4 vCPUs (AMD EPYC).", "r²SCAN relaxation of the glass in our DFT code, 6 runs (112 atoms): 93 to 392 s each on 16 vCPUs (AMD EPYC, Intel Xeon).", "levels of the glass in our DFT code, once with HSE06 and twice with dielectric-dependent PBE0, 6 runs (112 atoms): 180 to 493 s each on 16 vCPUs (AMD EPYC, Intel Xeon).", "melt and quench of the film with PET-MAD, 16 runs (138 atoms): 1,823 to 3,095 s each on 4 vCPUs (AMD EPYC).", "relaxation of the sheet on the film with PET-MAD and D3, 16 runs (174 atoms): 323 to 817 s each on 4 vCPUs (AMD EPYC, Intel Xeon).", "r²SCAN+rVV10 relaxation of the stack in our DFT code, 16 runs (174 atoms): 88 to 236 s each on 16 vCPUs (AMD EPYC, Intel Xeon)."]}